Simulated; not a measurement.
{"material": "amorphous Hf₀.₈Y₀.₂O₁.₃₈N₀.₃₅ on 4H-SiC", "family": "amorphous insulators on GaN and silicon carbide", "design": {"channel": "4H-SiC", "host": "Hf", "guest": "Y", "share": 0.2, "nitrogen": 0.2}, "what": "one periodic stack of partly crystallised Hf₀.₈Y₀.₂O₁.₃₈N₀.₃₅ and 4H-SiC(0001), with two interfaces", "formula": "Hf28Y7C120H24N15O56Si120", "method": "Quenched from the melt with the learned potential PET-MAD, and partly relaxed in r²SCAN with the channel's inner planes held. The barriers use this stack's line-up, HSE06 edges for the channel, and dielectric-dependent PBE0 edges for the vibrating glass. The channel is two mirrored halves, whose backs are capped with hydrogen and face each other across a gap.", "check_against_measurements": {"summary": "Barriers for holes were compared with 18 photoemission values from three groups, mostly of simple oxides on GaN. A change of insulator within one group's values was 0.63 eV off, against 1.03 eV for predicting no change, but among the metal oxides alone it was hardly better than predicting no change. Barriers for electrons failed the same check (1.6 eV off, no better than no change), and oxynitrides, the interface's own dipole and the other properties are unchecked.", "properties": {"barrier for holes": {"bar": "missed, with an error in a change of 0.63 eV, where 0.5 was allowed and predicting no change gives 1.03", "least_change_taken_as_resolved": "0.65 eV"}}, "failed": {"barrier for electrons": "an error in a change of 1.63 eV, against a bar of 0.50 and 1.60 for predicting no change"}}, "known_limit": "Against 12 measured cases on GaN and SiC, ten of this method's conduction edges were within about 0.8 eV, as often high as low. MgO's was about 3 eV too low, and that of an oxide of Al and Ti 1.5 eV too high. So a change in the barrier for electrons between insulators was no better than predicting none.", "caveats": ["By our own rule, a cell is partly crystallised if its cations' strongest Bragg peak is over half a perfect crystal's. Glassy ones have 0.15 to 0.4 of it, and some lie between.", "The hybrid's gaps of these glasses can miss those of real films by about 2 eV either way. Silica's is 9.9 eV against a measured 8.9 (Afanas'ev and Stesmans, 2000), and MgO's barriers on GaN are 2.3 eV for holes and 0.1 for electrons, against a measured 1.2 and 2.8 (Supardan and colleagues, 2019)."], "against_photoemission": "This very pair wasn't compared. In the check's HfO₂ on 4H-SiC, the insulator's conduction edge over the channel's valence edge is 0.23 eV above one group's measured value, and the barrier for holes is 0.57 eV above one group's measured value. Nitrogen moves the valence edge, and this design may miss by another amount.", "quench_ps": 13.8, "partly_crystallised": true, "strongest_bragg_peak_of_the_cations": 0.607, "barriers_ev": {"electrons": 0.92, "holes": 0.705}, "r2scan_gap_at_one_k_point_ev": 1.518, "largest_force_left_ev_angstrom": 0.04, "structure_from_learned_potential": {"lattice_angstrom": [[9.228, 5.328, 0.0], [-9.228, 5.328, 0.0], [0.0, 0.0, 43.968]], "sites_fractional": [["Si", 0.0072, 0.5031, 0.6244], ["Si", 0.1703, 0.8369, 0.6242], ["Si", 0.0017, 0.0026, 0.6236], ["Si", 0.1677, 0.3361, 0.6229], ["Si", 0.3364, 0.67, 0.6233], ["Si", 0.3355, 0.1668, 0.6231], ["Si", 0.4991, 0.5015, 0.6227], ["Si", 0.669, 0.8359, 0.6239], ["Si", 0.5023, 0.0006, 0.6224], ["Si", 0.6676, 0.335, 0.6154], ["Si", 0.8348, 0.6732, 0.6246], ["Si", 0.8387, 0.1719, 0.6253], ["C", 0.1681, 0.6694, 0.6092], ["C", 0.3358, 0.0012, 0.6085], ["C", 0.1684, 0.1685, 0.6093], ["C", 0.3335, 0.5018, 0.6087], ["C", 0.5035, 0.8353, 0.609], ["C", 0.5008, 0.3349, 0.6082], ["C", 0.6682, 0.6688, 0.6094], ["C", 0.8352, 0.0034, 0.6097], ["C", 0.6704, 0.1688, 0.6092], ["C", 0.837, 0.5041, 0.6113], ["C", 0.0019, 0.8358, 0.6096], ["C", 0.0015, 0.3364, 0.6092], ["Si", 0.167, 0.667, 0.5663], ["Si", 0.3329, 0.9994, 0.566], ["Si", 0.1664, 0.1665, 0.5662], ["Si", 0.333, 0.5005, 0.566], ["Si", 0.5004, 0.8332, 0.566], ["Si", 0.4994, 0.3333, 0.5649], ["Si", 0.6671, 0.6679, 0.5663], ["Si", 0.8339, 0.0006, 0.5665], ["Si", 0.6673, 0.1663, 0.5653], ["Si", 0.8348, 0.5016, 0.5658], ["Si", 0.0002, 0.8341, 0.5664], ["Si", 0.0006, 0.3339, 0.5662], ["C", 0.1667, 0.5, 0.5518], ["C", 0.3333, 0.8333, 0.5518], ["C", 0.1667, 1.0, 0.5518], ["C", 0.3333, 0.3333, 0.5518], ["C", 0.5, 0.6667, 0.5518], ["C", 0.5, 0.1667, 0.5518], ["C", 0.6667, 0.5, 0.5518], ["C", 0.8333, 0.8333, 0.5518], ["C", 0.6667, 1.0, 0.5518], ["C", 0.8333, 0.3333, 0.5518], ["C", 0.0, 0.6667, 0.5518], ["C", 0.0, 0.1667, 0.5518], ["Si", 0.1667, 0.5, 0.5087], ["Si", 0.3333, 0.8333, 0.5087], ["Si", 0.1667, 1.0, 0.5087], ["Si", 0.3333, 0.3333, 0.5087], ["Si", 0.5, 0.6667, 0.5087], ["Si", 0.5, 0.1667, 0.5087], ["Si", 0.6667, 0.5, 0.5087], ["Si", 0.8333, 0.8333, 0.5087], ["Si", 0.6667, 1.0, 0.5087], ["Si", 0.8333, 0.3333, 0.5087], ["Si", 0.0, 0.6667, 0.5087], ["Si", 0.0, 0.1667, 0.5087], ["C", 0.1667, 0.6667, 0.4944], ["C", 0.3333, 0.0, 0.4944], ["C", 0.1667, 0.1667, 0.4944], ["C", 0.3333, 0.5, 0.4944], ["C", 0.5, 0.8333, 0.4944], ["C", 0.5, 0.3333, 0.4944], ["C", 0.6667, 0.6667, 0.4944], ["C", 0.8333, 0.0, 0.4944], ["C", 0.6667, 0.1667, 0.4944], ["C", 0.8333, 0.5, 0.4944], ["C", 0.0, 0.8333, 0.4944], ["C", 0.0, 0.3333, 0.4944], ["Si", 0.1667, 0.6667, 0.4515], ["Si", 0.3333, 0.0, 0.4515], ["Si", 0.1667, 0.1667, 0.4515], ["Si", 0.3333, 0.5, 0.4515], ["Si", 0.5, 0.8333, 0.4515], ["Si", 0.5, 0.3333, 0.4515], ["Si", 0.6667, 0.6667, 0.4515], ["Si", 0.8333, 0.0, 0.4515], ["Si", 0.6667, 0.1667, 0.4515], ["Si", 0.8333, 0.5, 0.4515], ["Si", 0.0, 0.8333, 0.4515], ["Si", 0.0, 0.3333, 0.4515], ["C", 1.0, 0.5, 0.4373], ["C", 0.1667, 0.8333, 0.4373], ["C", 0.0, 0.0, 0.4373], ["C", 0.1667, 0.3333, 0.4373], ["C", 0.3333, 0.6667, 0.4373], ["C", 0.3333, 0.1667, 0.4373], ["C", 0.5, 0.5, 0.4373], ["C", 0.6667, 0.8333, 0.4373], ["C", 0.5, 1.0, 0.4373], ["C", 0.6667, 0.3333, 0.4373], ["C", 0.8333, 0.6667, 0.4373], ["C", 0.8333, 0.1667, 0.4373], ["Si", 1.0, 0.5, 0.3942], ["Si", 0.1667, 0.8333, 0.3942], ["Si", 0.0, 0.0, 0.3942], ["Si", 0.1667, 0.3333, 0.3942], ["Si", 0.3333, 0.6667, 0.3942], ["Si", 0.3333, 0.1667, 0.3942], ["Si", 0.5, 0.5, 0.3942], ["Si", 0.6667, 0.8333, 0.3942], ["Si", 0.5, 1.0, 0.3942], ["Si", 0.6667, 0.3333, 0.3942], ["Si", 0.8333, 0.6667, 0.3942], ["Si", 0.8333, 0.1667, 0.3942], ["C", 0.1667, 0.6667, 0.3799], ["C", 0.3333, 0.0, 0.3799], ["C", 0.1667, 0.1667, 0.3799], ["C", 0.3333, 0.5, 0.3799], ["C", 0.5, 0.8333, 0.3799], ["C", 0.5, 0.3333, 0.3799], ["C", 0.6667, 0.6667, 0.3799], ["C", 0.8333, 0.0, 0.3799], ["C", 0.6667, 0.1667, 0.3799], ["C", 0.8333, 0.5, 0.3799], ["C", 0.0, 0.8333, 0.3799], ["C", 0.0, 0.3333, 0.3799], ["H", 0.1667, 0.6667, 0.3555], ["H", 0.3333, 0.0, 0.3555], ["H", 0.1667, 0.1667, 0.3555], ["H", 0.3333, 0.5, 0.3555], ["H", 0.5, 0.8333, 0.3555], ["H", 0.5, 0.3333, 0.3555], ["H", 0.6667, 0.6667, 0.3555], ["H", 0.8333, 0.0, 0.3555], ["H", 0.6667, 0.1667, 0.3555], ["H", 0.8333, 0.5, 0.3555], ["H", 0.0, 0.8333, 0.3555], ["H", 0.0, 0.3333, 0.3555], ["Si", 0.9925, 0.4979, 0.0009], ["Si", 0.1627, 0.8368, 0.9992], ["Si", 0.9946, 0.0002, 0.9987], ["Si", 0.1612, 0.3335, 0.9999], ["Si", 0.3314, 0.6675, 0.0005], ["Si", 0.3289, 0.1707, 0.0009], ["Si", 0.4931, 0.5001, 0.9995], ["Si", 0.6639, 0.8353, 0.0003], ["Si", 0.4943, 0.0028, 0.9994], ["Si", 0.6627, 0.3345, 0.9995], ["Si", 0.8297, 0.6654, 0.9989], ["Si", 0.8289, 0.1662, 0.9992], ["C", 0.1631, 0.6682, 0.0131], ["C", 0.3288, 0.0008, 0.014], ["C", 0.1595, 0.1663, 0.0141], ["C", 0.3279, 0.5005, 0.0146], ["C", 0.4972, 0.8357, 0.0137], ["C", 0.4977, 0.3359, 0.0144], ["C", 0.6637, 0.6679, 0.0136], ["C", 0.83, 0.0005, 0.0139], ["C", 0.6626, 0.1668, 0.0134], ["C", 0.8292, 0.5007, 0.0146], ["C", 0.9964, 0.8344, 0.0132], ["C", 0.9946, 0.3328, 0.014], ["Si", 0.1661, 0.6671, 0.057], ["Si", 0.3325, 1.0, 0.0571], ["Si", 0.165, 0.1664, 0.0571], ["Si", 0.3324, 0.5, 0.0573], ["Si", 0.4998, 0.8338, 0.0572], ["Si", 0.5, 0.3341, 0.0571], ["Si", 0.6664, 0.6669, 0.0569], ["Si", 0.8331, 0.0001, 0.0571], ["Si", 0.6659, 0.1666, 0.0569], ["Si", 0.8324, 0.5001, 0.0573], ["Si", 0.9995, 0.8338, 0.0568], ["Si", 0.9989, 0.333, 0.0572], ["C", 0.1667, 0.5, 0.0715], ["C", 0.3333, 0.8333, 0.0715], ["C", 0.1667, 1.0, 0.0715], ["C", 0.3333, 0.3333, 0.0715], ["C", 0.5, 0.6667, 0.0715], ["C", 0.5, 0.1667, 0.0715], ["C", 0.6667, 0.5, 0.0715], ["C", 0.8333, 0.8333, 0.0715], ["C", 0.6667, 1.0, 0.0715], ["C", 0.8333, 0.3333, 0.0715], ["C", 0.0, 0.6667, 0.0715], ["C", 0.0, 0.1667, 0.0715], ["Si", 0.1667, 0.5, 0.1145], ["Si", 0.3333, 0.8333, 0.1145], ["Si", 0.1667, 1.0, 0.1145], ["Si", 0.3333, 0.3333, 0.1145], ["Si", 0.5, 0.6667, 0.1145], ["Si", 0.5, 0.1667, 0.1145], ["Si", 0.6667, 0.5, 0.1145], ["Si", 0.8333, 0.8333, 0.1145], ["Si", 0.6667, 1.0, 0.1145], ["Si", 0.8333, 0.3333, 0.1145], ["Si", 0.0, 0.6667, 0.1145], ["Si", 0.0, 0.1667, 0.1145], ["C", 0.1667, 0.6667, 0.1289], ["C", 0.3333, 0.0, 0.1289], ["C", 0.1667, 0.1667, 0.1289], ["C", 0.3333, 0.5, 0.1289], ["C", 0.5, 0.8333, 0.1289], ["C", 0.5, 0.3333, 0.1289], ["C", 0.6667, 0.6667, 0.1289], ["C", 0.8333, 0.0, 0.1289], ["C", 0.6667, 0.1667, 0.1289], ["C", 0.8333, 0.5, 0.1289], ["C", 0.0, 0.8333, 0.1289], ["C", 0.0, 0.3333, 0.1289], ["Si", 0.1667, 0.6667, 0.1718], ["Si", 0.3333, 0.0, 0.1718], ["Si", 0.1667, 0.1667, 0.1718], ["Si", 0.3333, 0.5, 0.1718], ["Si", 0.5, 0.8333, 0.1718], ["Si", 0.5, 0.3333, 0.1718], ["Si", 0.6667, 0.6667, 0.1718], ["Si", 0.8333, 0.0, 0.1718], ["Si", 0.6667, 0.1667, 0.1718], ["Si", 0.8333, 0.5, 0.1718], ["Si", 0.0, 0.8333, 0.1718], ["Si", 0.0, 0.3333, 0.1718], ["C", 1.0, 0.5, 0.186], ["C", 0.1667, 0.8333, 0.186], ["C", 0.0, 0.0, 0.186], ["C", 0.1667, 0.3333, 0.186], ["C", 0.3333, 0.6667, 0.186], ["C", 0.3333, 0.1667, 0.186], ["C", 0.5, 0.5, 0.186], ["C", 0.6667, 0.8333, 0.186], ["C", 0.5, 1.0, 0.186], ["C", 0.6667, 0.3333, 0.186], ["C", 0.8333, 0.6667, 0.186], ["C", 0.8333, 0.1667, 0.186], ["Si", 1.0, 0.5, 0.2291], ["Si", 0.1667, 0.8333, 0.2291], ["Si", 0.0, 0.0, 0.2291], ["Si", 0.1667, 0.3333, 0.2291], ["Si", 0.3333, 0.6667, 0.2291], ["Si", 0.3333, 0.1667, 0.2291], ["Si", 0.5, 0.5, 0.2291], ["Si", 0.6667, 0.8333, 0.2291], ["Si", 0.5, 1.0, 0.2291], ["Si", 0.6667, 0.3333, 0.2291], ["Si", 0.8333, 0.6667, 0.2291], ["Si", 0.8333, 0.1667, 0.2291], ["C", 0.1667, 0.6667, 0.2434], ["C", 0.3333, 0.0, 0.2434], ["C", 0.1667, 0.1667, 0.2434], ["C", 0.3333, 0.5, 0.2434], ["C", 0.5, 0.8333, 0.2434], ["C", 0.5, 0.3333, 0.2434], ["C", 0.6667, 0.6667, 0.2434], ["C", 0.8333, 0.0, 0.2434], ["C", 0.6667, 0.1667, 0.2434], ["C", 0.8333, 0.5, 0.2434], ["C", 0.0, 0.8333, 0.2434], ["C", 0.0, 0.3333, 0.2434], ["H", 0.1667, 0.6667, 0.2677], ["H", 0.3333, 0.0, 0.2677], ["H", 0.1667, 0.1667, 0.2677], ["H", 0.3333, 0.5, 0.2677], ["H", 0.5, 0.8333, 0.2677], ["H", 0.5, 0.3333, 0.2677], ["H", 0.6667, 0.6667, 0.2677], ["H", 0.8333, 0.0, 0.2677], ["H", 0.6667, 0.1667, 0.2677], ["H", 0.8333, 0.5, 0.2677], ["H", 0.0, 0.8333, 0.2677], ["H", 0.0, 0.3333, 0.2677], ["N", 0.4955, 0.1389, 0.7261], ["O", 0.1298, 0.9878, 0.9019], ["Hf", 0.4946, 0.326, 0.7473], ["Hf", 0.3298, 0.5121, 0.7475], ["O", 0.7768, 0.5335, 0.8256], ["Hf", 0.0846, 0.0752, 0.8632], ["O", 0.1596, 0.3367, 0.9628], ["O", 0.8155, 0.836, 0.9108], ["N", 0.8371, 0.2575, 0.8438], ["O", 0.8312, 0.3213, 0.9014], ["O", 0.4496, 0.9601, 0.784], ["Y", 0.6217, 0.6245, 0.6939], ["O", 0.8443, 0.9384, 0.8522], ["N", 0.845, 0.1782, 0.6639], ["Hf", 0.8204, 0.0074, 0.6893], ["O", 0.9865, 0.4978, 0.9628], ["O", 0.6775, 0.8382, 0.6617], ["N", 0.3455, 0.172, 0.6614], ["O", 0.5388, 0.6818, 0.7349], ["O", 0.7721, 0.1771, 0.7866], ["Y", 0.3293, 0.0602, 0.8216], ["Hf", 0.3078, 0.4418, 0.9315], ["O", 0.6706, 0.506, 0.9081], ["Hf", 0.8254, 0.0655, 0.8195], ["Hf", 0.8553, 0.0424, 0.9296], ["O", 0.8527, 0.3409, 0.7242], ["N", 0.5592, 0.2176, 0.8376], ["O", 0.0869, 0.9383, 0.8337], ["Hf", 0.6557, 0.1464, 0.8726], ["N", 0.1808, 0.5135, 0.9047], ["Hf", 0.8093, 0.463, 0.9301], ["O", 0.3241, 0.1754, 0.9648], ["O", 0.4925, 0.4913, 0.6588], ["O", 0.8318, 0.1564, 0.9621], ["O", 0.839, 0.6847, 0.662], ["Hf", 0.0087, 0.8317, 0.6906], ["Hf", 0.6422, 0.8073, 0.8701], ["O", 0.422, 0.711, 0.8538], ["O", 0.1329, 0.8751, 0.774], ["O", 0.6805, 0.3466, 0.7691], ["Hf", 0.7362, 0.8305, 0.7579], ["O", 0.0963, 0.5219, 0.8469], ["Hf", 0.3191, 0.9637, 0.7531], ["Hf", 0.7401, 0.3342, 0.814], ["O", 0.3021, 0.6184, 0.787], ["N", 0.8083, 0.6889, 0.7728], ["Hf", 0.1988, 0.6731, 0.6909], ["O", 0.4842, 0.4616, 0.7803], ["Hf", 0.1495, 0.6418, 0.9358], ["Y", 0.0884, 0.4225, 0.8024], ["Y", 0.3441, 0.0847, 0.9259], ["O", 0.3322, 0.1517, 0.7736], ["Hf", 0.2241, 0.2225, 0.689], ["Hf", 0.9895, 0.8216, 0.9293], ["Hf", 0.0027, 0.3458, 0.8771], ["O", 0.1678, 0.3325, 0.77], ["Hf", 0.6408, 0.602, 0.8072], ["N", 0.6273, 0.7923, 0.7987], ["Hf", 0.9993, 0.3446, 0.6944], ["O", 0.6614, 0.841, 0.9616], ["O", 0.1776, 0.0219, 0.7137], ["O", 0.2623, 0.8196, 0.8338], ["O", 0.1572, 0.8352, 0.9604], ["O", 0.53, 0.1934, 0.8981], ["O", 0.7159, 0.0052, 0.7281], ["N", 0.3519, 0.355, 0.7214], ["N", 0.8295, 0.66, 0.9596], ["O", 0.324, 0.8261, 0.9094], ["O", 0.3366, 0.6767, 0.66], ["Hf", 0.2451, 0.6923, 0.8703], ["O", 0.1604, 0.3319, 0.6605], ["O", 0.6749, 0.339, 0.9626], ["O", 0.598, 0.6081, 0.8528], ["O", 0.3195, 0.8483, 0.7166], ["O", 0.9989, 0.0001, 0.662], ["O", 0.4832, 0.9962, 0.9615], ["O", 0.3335, 0.6746, 0.9621], ["O", 0.8399, 0.8412, 0.7135], ["O", 0.2906, 0.201, 0.8508], ["O", 0.5125, 0.0094, 0.6592], ["O", 0.9012, 0.0124, 0.7796], ["O", 0.9972, 0.1693, 0.8976], ["Hf", 0.8519, 0.5463, 0.7477], ["Hf", 0.6512, 0.6444, 0.9363], ["N", 0.1754, 0.8415, 0.6635], ["O", 0.3402, 0.3116, 0.9071], ["O", 0.5095, 0.6832, 0.9101], ["N", 0.4816, 0.5073, 0.9613], ["Hf", 0.5051, 0.8574, 0.9332], ["Hf", 0.3788, 0.029, 0.6863], ["Hf", 0.4434, 0.7989, 0.81], ["O", 0.0198, 0.1692, 0.7111], ["O", 0.0424, 0.2136, 0.8345], ["O", 0.6175, 0.9697, 0.8422], ["N", 0.664, 0.9843, 0.9036], ["Hf", 0.6918, 0.1704, 0.7447], ["O", 0.6713, 0.4852, 0.722], ["O", 0.9795, 0.9886, 0.9605], ["O", 0.0218, 0.5048, 0.6623], ["Y", 0.0053, 0.7303, 0.8104], ["Y", 0.1122, 0.1175, 0.7584], ["Y", 0.5042, 0.3637, 0.8715], ["N", 0.0016, 0.6552, 0.9093], ["N", 0.1816, 0.5085, 0.7165], ["O", 0.9635, 0.5206, 0.7842], ["O", 0.0051, 0.6714, 0.7152]]}, "structure_after_r2scan": {"lattice_angstrom": [[9.228, 5.328, 0.0], [-9.228, 5.328, 0.0], [0.0, 0.0, 43.968]], "sites_fractional": [["Si", 0.0083, 0.5014, 0.6248], ["Si", 0.172, 0.8354, 0.6245], ["Si", 0.0027, 0.0011, 0.6238], ["Si", 0.1692, 0.3352, 0.623], ["Si", 0.3375, 0.6688, 0.6234], ["Si", 0.3375, 0.1659, 0.6234], ["Si", 0.5004, 0.5003, 0.6233], ["Si", 0.6698, 0.8343, 0.6242], ["Si", 0.5036, 0.9998, 0.6225], ["Si", 0.6682, 0.3338, 0.616], ["Si", 0.8361, 0.6716, 0.6248], ["Si", 0.8395, 0.1705, 0.6257], ["C", 0.1692, 0.6679, 0.6093], ["C", 0.337, 0.0002, 0.6085], ["C", 0.1695, 0.1676, 0.6094], ["C", 0.3351, 0.501, 0.6088], ["C", 0.5045, 0.8343, 0.609], ["C", 0.502, 0.3344, 0.6082], ["C", 0.6691, 0.6675, 0.6096], ["C", 0.836, 0.002, 0.6099], ["C", 0.6714, 0.1681, 0.6092], ["C", 0.8381, 0.5027, 0.6113], ["C", 0.0033, 0.8346, 0.6097], ["C", 0.0026, 0.3352, 0.6093], ["Si", 0.1672, 0.6667, 0.5665], ["Si", 0.333, 0.9992, 0.5661], ["Si", 0.1666, 0.1662, 0.5664], ["Si", 0.3333, 0.5004, 0.5662], ["Si", 0.5005, 0.8329, 0.5662], ["Si", 0.4996, 0.3332, 0.5651], ["Si", 0.6672, 0.6676, 0.5665], ["Si", 0.834, 0.0004, 0.5667], ["Si", 0.6675, 0.1663, 0.5655], ["Si", 0.8348, 0.5011, 0.5659], ["Si", 0.0005, 0.8339, 0.5666], ["Si", 0.0008, 0.3336, 0.5664], ["C", 0.1667, 0.5, 0.5518], ["C", 0.3333, 0.8333, 0.5518], ["C", 0.1667, 1.0, 0.5518], ["C", 0.3333, 0.3333, 0.5518], ["C", 0.5, 0.6667, 0.5518], ["C", 0.5, 0.1667, 0.5518], ["C", 0.6667, 0.5, 0.5518], ["C", 0.8333, 0.8333, 0.5518], ["C", 0.6667, 1.0, 0.5518], ["C", 0.8333, 0.3333, 0.5518], ["C", 0.0, 0.6667, 0.5518], ["C", 0.0, 0.1667, 0.5518], ["Si", 0.1667, 0.5, 0.5087], ["Si", 0.3333, 0.8333, 0.5087], ["Si", 0.1667, 1.0, 0.5087], ["Si", 0.3333, 0.3333, 0.5087], ["Si", 0.5, 0.6667, 0.5087], ["Si", 0.5, 0.1667, 0.5087], ["Si", 0.6667, 0.5, 0.5087], ["Si", 0.8333, 0.8333, 0.5087], ["Si", 0.6667, 1.0, 0.5087], ["Si", 0.8333, 0.3333, 0.5087], ["Si", 0.0, 0.6667, 0.5087], ["Si", 0.0, 0.1667, 0.5087], ["C", 0.1667, 0.6667, 0.4944], ["C", 0.3333, 0.0, 0.4944], ["C", 0.1667, 0.1667, 0.4944], ["C", 0.3333, 0.5, 0.4944], ["C", 0.5, 0.8333, 0.4944], ["C", 0.5, 0.3333, 0.4944], ["C", 0.6667, 0.6667, 0.4944], ["C", 0.8333, 0.0, 0.4944], ["C", 0.6667, 0.1667, 0.4944], ["C", 0.8333, 0.5, 0.4944], ["C", 0.0, 0.8333, 0.4944], ["C", 0.0, 0.3333, 0.4944], ["Si", 0.1667, 0.6667, 0.4515], ["Si", 0.3333, 0.0, 0.4515], ["Si", 0.1667, 0.1667, 0.4515], ["Si", 0.3333, 0.5, 0.4515], ["Si", 0.5, 0.8333, 0.4515], ["Si", 0.5, 0.3333, 0.4515], ["Si", 0.6667, 0.6667, 0.4515], ["Si", 0.8333, 0.0, 0.4515], ["Si", 0.6667, 0.1667, 0.4515], ["Si", 0.8333, 0.5, 0.4515], ["Si", 0.0, 0.8333, 0.4515], ["Si", 0.0, 0.3333, 0.4515], ["C", 1.0, 0.5, 0.4373], ["C", 0.1667, 0.8333, 0.4373], ["C", 0.0, 0.0, 0.4373], ["C", 0.1667, 0.3333, 0.4373], ["C", 0.3333, 0.6667, 0.4373], ["C", 0.3333, 0.1667, 0.4373], ["C", 0.5, 0.5, 0.4373], ["C", 0.6667, 0.8333, 0.4373], ["C", 0.5, 1.0, 0.4373], ["C", 0.6667, 0.3333, 0.4373], ["C", 0.8333, 0.6667, 0.4373], ["C", 0.8333, 0.1667, 0.4373], ["Si", 1.0, 0.5, 0.3942], ["Si", 0.1667, 0.8333, 0.3942], ["Si", 0.0, 0.0, 0.3942], ["Si", 0.1667, 0.3333, 0.3942], ["Si", 0.3333, 0.6667, 0.3942], ["Si", 0.3333, 0.1667, 0.3942], ["Si", 0.5, 0.5, 0.3942], ["Si", 0.6667, 0.8333, 0.3942], ["Si", 0.5, 1.0, 0.3942], ["Si", 0.6667, 0.3333, 0.3942], ["Si", 0.8333, 0.6667, 0.3942], ["Si", 0.8333, 0.1667, 0.3942], ["C", 0.1667, 0.6667, 0.3799], ["C", 0.3333, 0.0, 0.3799], ["C", 0.1667, 0.1667, 0.3799], ["C", 0.3333, 0.5, 0.3799], ["C", 0.5, 0.8333, 0.3799], ["C", 0.5, 0.3333, 0.3799], ["C", 0.6667, 0.6667, 0.3799], ["C", 0.8333, 0.0, 0.3799], ["C", 0.6667, 0.1667, 0.3799], ["C", 0.8333, 0.5, 0.3799], ["C", 0.0, 0.8333, 0.3799], ["C", 0.0, 0.3333, 0.3799], ["H", 0.1667, 0.6667, 0.3555], ["H", 0.3333, 0.0, 0.3555], ["H", 0.1667, 0.1667, 0.3555], ["H", 0.3333, 0.5, 0.3555], ["H", 0.5, 0.8333, 0.3555], ["H", 0.5, 0.3333, 0.3555], ["H", 0.6667, 0.6667, 0.3555], ["H", 0.8333, 0.0, 0.3555], ["H", 0.6667, 0.1667, 0.3555], ["H", 0.8333, 0.5, 0.3555], ["H", 0.0, 0.8333, 0.3555], ["H", 0.0, 0.3333, 0.3555], ["Si", 0.9933, 0.495, 0.0009], ["Si", 0.1637, 0.834, 0.9993], ["Si", 0.9957, 0.9975, 0.999], ["Si", 0.1624, 0.3311, 0.0001], ["Si", 0.3316, 0.6643, 0.0007], ["Si", 0.3299, 0.1679, 0.0008], ["Si", 0.4938, 0.4972, 0.9997], ["Si", 0.6647, 0.8325, 0.0005], ["Si", 0.4954, 0.9997, 0.9995], ["Si", 0.6637, 0.3313, 0.9999], ["Si", 0.8302, 0.6624, 0.999], ["Si", 0.83, 0.1635, 0.9995], ["C", 0.1636, 0.6655, 0.0132], ["C", 0.3298, 0.9986, 0.014], ["C", 0.1609, 0.1642, 0.0142], ["C", 0.3286, 0.4981, 0.0148], ["C", 0.4977, 0.8329, 0.0138], ["C", 0.4984, 0.3331, 0.0145], ["C", 0.6644, 0.6655, 0.0138], ["C", 0.8309, 0.998, 0.0142], ["C", 0.6635, 0.1639, 0.0136], ["C", 0.8301, 0.4979, 0.0147], ["C", 0.9973, 0.8319, 0.0134], ["C", 0.9957, 0.3305, 0.0142], ["Si", 0.166, 0.6665, 0.0569], ["Si", 0.3326, 0.9996, 0.057], ["Si", 0.1652, 0.166, 0.057], ["Si", 0.3325, 0.4995, 0.0573], ["Si", 0.4998, 0.8333, 0.0571], ["Si", 0.5, 0.3336, 0.0571], ["Si", 0.6665, 0.6664, 0.0569], ["Si", 0.8332, 0.9996, 0.0571], ["Si", 0.666, 0.166, 0.0569], ["Si", 0.8325, 0.4997, 0.0573], ["Si", 0.9996, 0.8332, 0.0568], ["Si", 0.999, 0.3325, 0.0571], ["C", 0.1667, 0.5, 0.0715], ["C", 0.3333, 0.8333, 0.0715], ["C", 0.1667, 1.0, 0.0715], ["C", 0.3333, 0.3333, 0.0715], ["C", 0.5, 0.6667, 0.0715], ["C", 0.5, 0.1667, 0.0715], ["C", 0.6667, 0.5, 0.0715], ["C", 0.8333, 0.8333, 0.0715], ["C", 0.6667, 1.0, 0.0715], ["C", 0.8333, 0.3333, 0.0715], ["C", 0.0, 0.6667, 0.0715], ["C", 0.0, 0.1667, 0.0715], ["Si", 0.1667, 0.5, 0.1145], ["Si", 0.3333, 0.8333, 0.1145], ["Si", 0.1667, 1.0, 0.1145], ["Si", 0.3333, 0.3333, 0.1145], ["Si", 0.5, 0.6667, 0.1145], ["Si", 0.5, 0.1667, 0.1145], ["Si", 0.6667, 0.5, 0.1145], ["Si", 0.8333, 0.8333, 0.1145], ["Si", 0.6667, 1.0, 0.1145], ["Si", 0.8333, 0.3333, 0.1145], ["Si", 0.0, 0.6667, 0.1145], ["Si", 0.0, 0.1667, 0.1145], ["C", 0.1667, 0.6667, 0.1289], ["C", 0.3333, 0.0, 0.1289], ["C", 0.1667, 0.1667, 0.1289], ["C", 0.3333, 0.5, 0.1289], ["C", 0.5, 0.8333, 0.1289], ["C", 0.5, 0.3333, 0.1289], ["C", 0.6667, 0.6667, 0.1289], ["C", 0.8333, 0.0, 0.1289], ["C", 0.6667, 0.1667, 0.1289], ["C", 0.8333, 0.5, 0.1289], ["C", 0.0, 0.8333, 0.1289], ["C", 0.0, 0.3333, 0.1289], ["Si", 0.1667, 0.6667, 0.1718], ["Si", 0.3333, 0.0, 0.1718], ["Si", 0.1667, 0.1667, 0.1718], ["Si", 0.3333, 0.5, 0.1718], ["Si", 0.5, 0.8333, 0.1718], ["Si", 0.5, 0.3333, 0.1718], ["Si", 0.6667, 0.6667, 0.1718], ["Si", 0.8333, 0.0, 0.1718], ["Si", 0.6667, 0.1667, 0.1718], ["Si", 0.8333, 0.5, 0.1718], ["Si", 0.0, 0.8333, 0.1718], ["Si", 0.0, 0.3333, 0.1718], ["C", 1.0, 0.5, 0.186], ["C", 0.1667, 0.8333, 0.186], ["C", 0.0, 0.0, 0.186], ["C", 0.1667, 0.3333, 0.186], ["C", 0.3333, 0.6667, 0.186], ["C", 0.3333, 0.1667, 0.186], ["C", 0.5, 0.5, 0.186], ["C", 0.6667, 0.8333, 0.186], ["C", 0.5, 1.0, 0.186], ["C", 0.6667, 0.3333, 0.186], ["C", 0.8333, 0.6667, 0.186], ["C", 0.8333, 0.1667, 0.186], ["Si", 1.0, 0.5, 0.2291], ["Si", 0.1667, 0.8333, 0.2291], ["Si", 0.0, 0.0, 0.2291], ["Si", 0.1667, 0.3333, 0.2291], ["Si", 0.3333, 0.6667, 0.2291], ["Si", 0.3333, 0.1667, 0.2291], ["Si", 0.5, 0.5, 0.2291], ["Si", 0.6667, 0.8333, 0.2291], ["Si", 0.5, 1.0, 0.2291], ["Si", 0.6667, 0.3333, 0.2291], ["Si", 0.8333, 0.6667, 0.2291], ["Si", 0.8333, 0.1667, 0.2291], ["C", 0.1667, 0.6667, 0.2434], ["C", 0.3333, 0.0, 0.2434], ["C", 0.1667, 0.1667, 0.2434], ["C", 0.3333, 0.5, 0.2434], ["C", 0.5, 0.8333, 0.2434], ["C", 0.5, 0.3333, 0.2434], ["C", 0.6667, 0.6667, 0.2434], ["C", 0.8333, 0.0, 0.2434], ["C", 0.6667, 0.1667, 0.2434], ["C", 0.8333, 0.5, 0.2434], ["C", 0.0, 0.8333, 0.2434], ["C", 0.0, 0.3333, 0.2434], ["H", 0.1667, 0.6667, 0.2677], ["H", 0.3333, 0.0, 0.2677], ["H", 0.1667, 0.1667, 0.2677], ["H", 0.3333, 0.5, 0.2677], ["H", 0.5, 0.8333, 0.2677], ["H", 0.5, 0.3333, 0.2677], ["H", 0.6667, 0.6667, 0.2677], ["H", 0.8333, 0.0, 0.2677], ["H", 0.6667, 0.1667, 0.2677], ["H", 0.8333, 0.5, 0.2677], ["H", 0.0, 0.8333, 0.2677], ["H", 0.0, 0.3333, 0.2677], ["N", 0.5012, 0.1373, 0.7263], ["O", 0.134, 0.9841, 0.9031], ["Hf", 0.5016, 0.3246, 0.7477], ["Hf", 0.3353, 0.5126, 0.7474], ["O", 0.786, 0.5292, 0.8259], ["Hf", 0.0905, 0.0703, 0.8647], ["O", 0.1619, 0.3354, 0.963], ["O", 0.8163, 0.8302, 0.9111], ["N", 0.838, 0.2508, 0.8445], ["O", 0.835, 0.3133, 0.9018], ["O", 0.4686, 0.9624, 0.7825], ["Y", 0.6291, 0.6235, 0.6942], ["O", 0.854, 0.9389, 0.8532], ["N", 0.8463, 0.1753, 0.6643], ["Hf", 0.8228, 0.0043, 0.6893], ["O", 0.9881, 0.4931, 0.963], ["O", 0.6794, 0.8359, 0.6619], ["N", 0.3482, 0.1698, 0.6616], ["O", 0.5463, 0.6783, 0.7355], ["O", 0.7821, 0.1755, 0.7873], ["Y", 0.33, 0.0537, 0.8216], ["Hf", 0.3101, 0.4369, 0.9317], ["O", 0.6701, 0.496, 0.909], ["Hf", 0.8337, 0.0642, 0.8202], ["Hf", 0.8578, 0.0389, 0.9302], ["O", 0.8558, 0.3348, 0.7247], ["N", 0.5629, 0.2132, 0.838], ["O", 0.0923, 0.9271, 0.8367], ["Hf", 0.6589, 0.1405, 0.8733], ["N", 0.1846, 0.5098, 0.9044], ["Hf", 0.8099, 0.4536, 0.9303], ["O", 0.3249, 0.171, 0.9647], ["O", 0.494, 0.4886, 0.6594], ["O", 0.8338, 0.1527, 0.9624], ["O", 0.8418, 0.6821, 0.6622], ["Hf", 0.0135, 0.8312, 0.6907], ["Hf", 0.6518, 0.8041, 0.8707], ["O", 0.432, 0.7022, 0.8528], ["O", 0.1518, 0.8716, 0.7775], ["O", 0.6863, 0.3416, 0.7692], ["Hf", 0.7479, 0.8303, 0.7588], ["O", 0.0994, 0.5232, 0.8469], ["Hf", 0.3284, 0.9614, 0.7535], ["Hf", 0.7438, 0.3279, 0.8145], ["O", 0.3124, 0.6189, 0.7871], ["N", 0.82, 0.688, 0.7736], ["Hf", 0.2026, 0.672, 0.6911], ["O", 0.495, 0.4589, 0.7814], ["Hf", 0.15, 0.6366, 0.9354], ["Y", 0.0963, 0.4227, 0.8028], ["Y", 0.3481, 0.0753, 0.927], ["O", 0.3375, 0.1486, 0.7735], ["Hf", 0.2305, 0.2255, 0.6889], ["Hf", 0.9913, 0.8167, 0.93], ["Hf", 0.0083, 0.3404, 0.8769], ["O", 0.1771, 0.3335, 0.7708], ["Hf", 0.6516, 0.6006, 0.8079], ["N", 0.6406, 0.7916, 0.7995], ["Hf", 0.0015, 0.3427, 0.6947], ["O", 0.6631, 0.837, 0.9618], ["O", 0.1821, 0.0199, 0.7136], ["O", 0.2813, 0.8212, 0.8342], ["O", 0.1591, 0.8317, 0.9606], ["O", 0.5315, 0.1871, 0.8985], ["O", 0.7232, 0.0029, 0.7287], ["N", 0.3539, 0.3499, 0.7225], ["N", 0.8295, 0.6553, 0.9599], ["O", 0.3259, 0.8202, 0.9094], ["O", 0.3388, 0.6746, 0.6601], ["Hf", 0.2592, 0.6877, 0.8702], ["O", 0.1635, 0.3315, 0.6605], ["O", 0.6753, 0.3329, 0.963], ["O", 0.6123, 0.6074, 0.8536], ["O", 0.3244, 0.8468, 0.7165], ["O", 0.0006, 0.9975, 0.662], ["O", 0.4844, 0.9905, 0.9618], ["O", 0.3331, 0.6698, 0.9624], ["O", 0.8445, 0.8387, 0.7135], ["O", 0.2932, 0.1955, 0.8506], ["O", 0.5146, 0.0082, 0.6593], ["O", 0.9137, 0.0132, 0.78], ["O", 0.0034, 0.1668, 0.8987], ["Hf", 0.8589, 0.5431, 0.748], ["Hf", 0.6531, 0.6371, 0.9362], ["N", 0.1789, 0.8397, 0.6637], ["O", 0.3418, 0.3084, 0.9069], ["O", 0.5098, 0.6764, 0.9105], ["N", 0.4833, 0.505, 0.9615], ["Hf", 0.5065, 0.8504, 0.9336], ["Hf", 0.3834, 0.029, 0.6866], ["Hf", 0.4552, 0.7999, 0.8099], ["O", 0.0244, 0.1685, 0.7108], ["O", 0.0494, 0.2168, 0.8367], ["O", 0.6245, 0.965, 0.8426], ["N", 0.6661, 0.9778, 0.9041], ["Hf", 0.6957, 0.1648, 0.7457], ["O", 0.6776, 0.4845, 0.7224], ["O", 0.98, 0.9839, 0.961], ["O", 0.023, 0.5028, 0.6626], ["Y", 0.015, 0.7216, 0.8123], ["Y", 0.122, 0.1226, 0.7575], ["Y", 0.5064, 0.3573, 0.8717], ["N", 0.9988, 0.6479, 0.9105], ["N", 0.1848, 0.5063, 0.7167], ["O", 0.971, 0.5171, 0.7839], ["O", 0.0107, 0.6716, 0.7154]]}, "definitions": "The barrier for holes is the channel's valence edge less the insulator's, and that for electrons is the insulator's conduction edge less the channel's. By our own rule, the glass's valence edge passes over one filled level for every 20 anions, which in oxides usually puts it 0.2 to 0.7 eV under the highest, and with nitrogen can put it further. Its conduction edge passes over up to as many empty levels that are spread over fewer than ten atoms.", "run_times": ["r²SCAN and HSE06 on the channel's crystal (8 atoms): 8 s on 16 vCPUs (Intel Xeon).", "melt, quench and vibrations of the glass with PET-MAD, 6 runs (101 atoms): 1,137 to 1,659 s each on 4 vCPUs (AMD EPYC, Intel Xeon).", "r²SCAN relaxation of the glass in the DFT code, 6 runs (101 atoms): 248 to 1,466 s each on 16 vCPUs (Intel Xeon).", "levels of the glass in the DFT code, once with HSE06 and twice with dielectric-dependent PBE0, 6 runs (101 atoms): 626 to 1,851 s each on 16 vCPUs (Intel Xeon).", "melt and quench of the insulator on the channel with PET-MAD, 10 runs (274 atoms): 930 to 1,544 s each on 16 vCPUs (AMD EPYC, Intel Xeon).", "r²SCAN relaxation of the stack in the DFT code, 10 runs (370 atoms): 264 to 999 s each on 16 vCPUs (Intel Xeon)."]}